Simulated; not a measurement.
{"formula": "CuMnInTe3", "space_group": "Cm", "property": "piezoelectric response", "method": {"name": "r²SCAN+rVV10, from the Berry phases and stresses of strained cells, the Born charges and the vibrations at Γ, at 0 K, with those charges from Berry phases, and with the electronic permittivity in PBEsol+U (U = 3.9 eV on Mn), in its magnetic order and averaged over that order's domains", "program": "dft", "known_error": "In our tests of r²SCAN on three crystals like wurtzite, d₃₃ was 2 to 20% from the measured one, and a soft crystal's coefficients, or those whose electrons' and atoms' parts largely cancel, can be much further off; none of those tests was on a magnet."}, "notes": ["The coefficients are the independent ones of one structural domain, in Voigt's notation, with x along a and y in the plane of a and b. e is for a held strain, and d for a free crystal. Both change sign in the inverted crystal.", "The values leave out spin–orbit coupling.", "The remaining notes are on the crystal's structure and ground state.", "Without a U, the gap in r²SCAN+rVV10 of a compound with moments on an open d shell can be several times too narrow.", "r²SCAN+rVV10 can choose the wrong magnetic order, or give one to a crystal that really has none."], "caution": "Some of these results are doubtful; see the notes after them.", "structure": {"cell": {"a": 14.604, "b": 4.397, "c": 6.221, "beta": 115.18}, "sites": [["Cu", "2a", 0, 0, 0], ["Mn", "2a", 0.3388, 0, 0.3271], ["In", "2a", 0.6647, 0, 0.6404], ["Te", "2a", 0.161, 0, 0.924], ["Te", "2a", 0.4959, 0, 0.2074], ["Te", "2a", 0.8464, 0, 0.5891]], "relaxed_in": "r²SCAN+rVV10", "starting_structure": "a calculated one from the Materials Project"}, "values": {"largest_longitudinal_e_C_per_m2": 0.08, "largest_longitudinal_d_pC_per_N": 1.7, "largest_shear_d_pC_per_N": 3.4, "size_of_hydrostatic_d_pC_per_N": 0.5, "largest_longitudinal_g_mV_m_per_N": 15.0, "largest_thickness_coupling_k2_percent": 0.1, "largest_shear_thickness_coupling_k2_percent": 0.2, "largest_clamped_film_e31f_C_per_m2": 0.09, "largest_harvesting_figure_GPa": 0.08, "e_C_per_m2": {"e11": -0.03, "e12": -0.03, "e13": 0.01, "e15": 0.04, "e24": 0.01, "e26": -0.02, "e31": 0.05, "e32": -0.03, "e33": -0.08, "e35": -0.03}, "d_pC_per_N": {"d11": -0.3, "d12": -0.3, "d13": 0.1, "d15": 2.1, "d24": 0.2, "d26": -1.6, "d31": 1.5, "d32": -0.1, "d33": -1.7, "d35": -0.8}, "elastic_constants_GPa": {"C11": 79.2, "C12": 29.2, "C13": 36.2, "C22": 75.1, "C23": 38.4, "C33": 71.2, "C44": 21.3, "C55": 18.5, "C66": 12.5, "C15": -1.8, "C25": -5.0, "C35": 7.4, "C46": -4.4}}, "ground_state": {"method": "r²SCAN+rVV10", "program": "dft", "energy_above_hull_meV_per_atom": 24, "magnetic_order": "antiferromagnetic"}, "notes_on_the_results": {"notes": ["Perturbation theory here doesn't take r²SCAN with spin, so the electronic permittivity, on which k² and g rest in part, is PBEsol+U's. HSE06 gave no electronic permittivity. The response to a field didn't converge with the k-points of our usual mesh, and no finer one was run. So PBEsol stood in for HSE06, with a U of 3.9 eV on Mn. In our tests PBEsol+U's value was 8 to 34% above HSE06's in seven magnets, and 81% in one with a narrow gap, so it doesn't compare well with another crystal's in HSE06.", "The longitudinal e is largest in size along (x, y, z) = (0.10, 0.00, 0.99), at −0.08 C/m². Of that, +0.32 comes from the electrons with the atoms held, and −0.40 from the atoms' shifts, to which the vibration at 179 cm⁻¹ (50% In and 45% Te, by kinetic energy) gives −0.25.", "A plate's most nearly longitudinal thickness vibration has a coupling k² of up to 0.1%, with the plate's normal along (x, y, z) = (0.03, 0.00, 1.00). Along it, the static permittivity with the cell held is 13.0, and the stiffness against stretching is 72 GPa. A shear thickness vibration's k² is up to 0.2%, with the normal along (x, y, z) = (−0.47, 0.00, 0.88). Its motion is along (x, y, z) = (0.86, 0.00, 0.50), with an e of 0.08 C/m² in size and a stiffness at zero field of 23.4 GPa. The static permittivity along that normal is 13.1.", "In a film that its substrate holds in the plane, the transverse coefficient e₃₁,f, which is the charge on its faces for a stretch in the plane, is up to 0.09 C/m² in size, with the film's normal along (x, y, z) = (−0.87, 0.00, 0.49). With that normal, e₃₁,f is −0.09 C/m² for a stretch along (x, y, z) = (0.49, 0.00, 0.87), against −0.01 for one across that. Of the −0.09, −0.17 comes from the electrons with the atoms held, and +0.08 from the atoms' shifts, to which the vibration at 171 cm⁻¹ (46% In and 46% Te, by kinetic energy) gives +0.25. The harvesting figure e₃₁,f²/ε is up to 0.08 GPa, with the normal along (x, y, z) = (−0.87, 0.00, 0.49), where the film's relative permittivity is 13.1.", "In size, the largest longitudinal d is 1.7 pC/N, along (x, y, z) = (0.06, 0.00, 1.00). The largest voltage coefficient g of a plate with electrodes on its faces, which is d over the free crystal's permittivity, both along its normal, is 15.0 mV m/N, along (x, y, z) = (0.06, 0.00, 1.00). The largest shear coefficient of any cut is 3.4 pC/N in size, with the field along (x, y, z) = (−0.48, 0.00, 0.88), and the shear in a plane that contains the field. The hydrostatic coefficient, which is the polarisation that an equal pressure on all sides gives, is 0.5 pC/N in size.", "No total e here reaches 0.1 C/m², and two programs' values can differ by 0.02 C/m², so e and the figures that follow from it are rough.", "A run warned that its k-mesh is coarse for the Berry phase, since the states at two neighbouring points overlap by only 0.80. So e and the figures that follow from it may be off, by an amount that we haven't tested.", "For comparison, the crystal was relaxed again and calculated wholly in PBEsol, with a U of 3.9 eV on Mn, without dispersion forces. Its volume there is 0.7% larger. Its gap on the k-mesh is then 0.55 eV. That gives a largest longitudinal e of 0.08 C/m² and d of 1.4 pC/N. That relaxation, and any run in PBEsol with phonons or Berry phases, count in this record's times, but not in its values."]}, "run_times": {"this_property": ["r²SCAN+rVV10 finite-difference Γ-point phonons with their ground state (12 atoms, 64 k-points, spin-polarised): 5.9 min on 16 vCPUs (AMD EPYC).", "r²SCAN+rVV10 single point with Berry-phase polarisation, 50 runs (12 atoms, spin-polarised): from 18 s (120 k-points) to 2.0 min (150 k-points) on 16 vCPUs, summing to 40 min.", "HSE06 single point (12 atoms, 24 k-points, spin-polarised): 39 s on 16 vCPUs (AMD EPYC).", "HSE06 DFPT permittivity and Born charges with their ground state (12 atoms, 24 k-points, spin-polarised): 33 min on 32 vCPUs (AMD EPYC).", "PBEsol+U single point (12 atoms, 36 k-points, spin-polarised): 22 s on 4 vCPUs (AMD EPYC).", "PBEsol+U single point, 3 runs (12 atoms, spin-polarised): from 11 s (120 k-points) to 23 s (128 k-points) on 16 vCPUs, summing to 56 s.", "PBEsol+U single point with band energies, 4 runs (12 atoms, 120 k-points, spin-polarised): from 19 s (bands at 7 k-points) to 60 s (bands at 217 k-points) on 16 vCPUs (AMD EPYC), summing to 2.9 min.", "PBEsol+U DFPT permittivity and Born charges with their ground state (12 atoms, 120 k-points, further k-points of its own for the field's response, spin-polarised): 7.5 min on 16 vCPUs (AMD EPYC).", "PBEsol+U relaxation (12 atoms, 60 k-points, spin-polarised, 5 steps): 66 s on 16 vCPUs (Intel Xeon).", "PBEsol+U DFPT Γ-point phonons, permittivity and Born charges with their ground state (12 atoms, 120 k-points, further k-points of its own for the field's response, spin-polarised): 16 min on 16 vCPUs (AMD EPYC).", "PBEsol+U single point with Berry-phase polarisation, 13 runs (12 atoms, 240 k-points, spin-polarised): 38 to 78 s each on 16 vCPUs, summing to 13 min.", "Together these used 41 vCPU-hours."]}}